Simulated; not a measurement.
{"formula": "HI3O8", "space_group": "P2_1/c", "property": "spin–orbit splittings at the band edges", "method": {"name": "r²SCAN with spin–orbit coupling", "program": "dft", "known_error": "In our tests on 11 semiconductors with no atom heavier than tellurium, r²SCAN's split-off energies were typically 5% under the measured ones (in Carrier and Wei, arXiv:cond-mat/0403409), while its gaps are usually too narrow, and its spin splittings have had only one test against measurement (Sakano et al., arXiv:1205.3005)."}, "notes": ["The bands, and so the gap, were made self-consistent with spin–orbit coupling, with no atom moved.", "The crystal has an inversion, which with time reversal keeps every level twofold, so no band's spins are split.", "Coordinates of k are in the reciprocal axes of the conventional cell.", "The remaining notes are on the crystal's structure and ground state.", "The gap in r²SCAN+rVV10 is typically 20 to 30% too narrow, by our tests."], "values": {"r²SCAN_gap_without_the_coupling_eV": 2.89, "r²SCAN_gap_with_the_coupling_eV": 2.83, "valence_top_at": "near k = (0.04, 0, 0.17)", "conduction_bottom_at": "Γ", "valence_spin_splitting_meV": 0, "valence_spin_splitting_coefficient_α_eV_Å": 0, "conduction_spin_splitting_meV": 0, "conduction_spin_splitting_coefficient_α_eV_Å": 0}, "structure": {"cell": {"a": 7.508, "b": 7.574, "c": 13.482, "beta": 123.33}, "sites": [["H", "4e", 0.2206, 0.0474, 0.1331], ["I", "4e", 0.1446, 0.7223, 0.9064], ["I", "4e", 0.2378, 0.2302, 0.8983], ["I", "4e", 0.4389, 0.0519, 0.6902], ["O", "4e", 0.0402, 0.5689, 0.4139], ["O", "4e", 0.0567, 0.7465, 0.7394], ["O", "4e", 0.166, 0.1742, 0.4949], ["O", "4e", 0.2488, 0.1155, 0.7267], ["O", "4e", 0.3078, 0.0592, 0.365], ["O", "4e", 0.3202, 0.6591, 0.1231], ["O", "4e", 0.3724, 0.0476, 0.1564], ["O", "4e", 0.4031, 0.6968, 0.4458]], "relaxed_in": "r²SCAN+rVV10", "starting_structure": "a measured one from the Crystallography Open Database"}, "ground_state": {"method": "r²SCAN+rVV10", "program": "dft", "energy_above_hull_meV_per_atom": 0, "magnetic_order": "none"}, "notes_on_the_results": {"notes": ["Without the coupling, neither edge is a threefold level that lies clear of the other bands, so no split-off energy is given."]}, "run_times": {"this_property": ["r²SCAN single point, 2 runs (48 atoms): 9 s (18 k-points) and 21 s (75 k-points) on 16 vCPUs (AMD EPYC).", "r²SCAN single point with band energies, 3 runs (48 atoms, 18 k-points): from 11 s (bands at 10 k-points) to 40 s (bands at 67 k-points) on 16 vCPUs (AMD EPYC), summing to 64 s.", "r²SCAN+SOC single point with band energies (48 atoms, 18 k-points, with a search for the band edges over many further k-points): 48 s on 16 vCPUs (AMD EPYC).", "Together these used 38 vCPU-minutes."]}}